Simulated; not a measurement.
{"formula": "CsClO3", "space_group": "R3m", "property": "elastic stiffness", "method": {"name": "r²SCAN, from the stresses under strains of about 1% with the atoms relaxed, at 0 K", "program": "dft", "known_error": "In our tests of r²SCAN on semiconductors and insulators without moments, the bulk modulus was typically 6% from the measured one (167 crystals), and the shear modulus 4%, mostly too high (57)."}, "notes": ["The constants are the independent ones, in Voigt's notation, with x along a and y in the plane of a and b.", "The first three moduli are a polycrystal's, as Hill's means of Reuss's and Voigt's bounds, and they give the sound speeds and the Debye temperature. The hydrostatic bulk modulus is a single crystal's, in the limit of zero pressure. The minimum conductivity is Cahill's estimate of what vibrations alone would carry in the same solid fully disordered, at high temperature, and isn't the crystal's.", "An elastically stable crystal can still have unstable vibrations.", "The remaining notes are on the crystal's structure and ground state.", "The gap in r²SCAN is typically 20 to 30% too narrow, by our tests."], "values": {"bulk_modulus_GPa": 17.9, "shear_modulus_GPa": 9.7, "young_modulus_GPa": 24.7, "poisson_ratio": 0.27, "elastically_stable": true, "elastic_constants_GPa": {"C11": 35.7, "C12": 12.3, "C13": 12.0, "C33": 21.8, "C44": 9.8, "C14": -2.0}, "density_g_per_cm3": 3.66, "hydrostatic_bulk_modulus_GPa": 17.4, "bulk_modulus_bounds_GPa": [17.4, 18.4], "shear_modulus_bounds_GPa": [9.4, 10.1], "universal_anisotropy_index": 0.43, "bulk_over_shear_modulus": 1.85, "young_moduli_along_x_y_z_GPa": [27.4, 27.4, 15.8], "linear_compressibilities_along_x_y_z_per_TPa": [12.9, 12.9, 31.6], "longitudinal_sound_speed_km_per_s": 2.9, "transverse_sound_speed_km_per_s": 1.63, "mean_sound_speed_km_per_s": 1.81, "debye_temperature_K": 200, "minimum_lattice_thermal_conductivity_W_per_m_K": 0.47}, "measured": ["Measured: density 3.57 g/cm³ (hexagonal, 298 K)."], "structure": {"cell": {"a": 6.434, "c": 8.211}, "sites": [["Cs", "3a", 0, 0, 0], ["Cl", "3a", 0, 0, 0.4644], ["O", "9b", 0.1241, 0.8759, 0.3953]], "relaxed_in": "r²SCAN", "starting_structure": "a measured one from the Crystallography Open Database"}, "ground_state": {"method": "r²SCAN", "program": "dft", "energy_above_hull_meV_per_atom": 90, "magnetic_order": "none"}, "run_times": {"this_property": ["r²SCAN relaxation in a fixed cell for the elastic constants, 4 runs (5 atoms, 196 k-points): from 16 s (4 steps) to 26 s (5 steps) on 4 vCPUs (AMD EPYC), summing to 77 s."]}}